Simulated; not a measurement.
{"series": "A molecule breaks one of a surface atom's bonds (the etchant: HF; the proton's relay: H₂O; the surface: α-cristobalite SiO₂(101) with 4.9 NH₂ per nm²; the site: 1; the atom's end groups at first: F; the kind of bond: one to the solid; the earlier steps' gas: HF)", "what_changes": "the number of earlier steps on that atom", "about": "These values are gathered from the members' own records, and the series may have further members that aren't given here. A pair of members is compared in the methods that have both. The methods disagree on it if two put it in opposite orders, each by more than any stated margin, and it's otherwise too close to tell if one is within that margin. Signs are counted likewise. A percentage is null where the mean size is within the margin. Agreement between methods doesn't show that they're right.", "quantities": [{"quantity": "the barrier from the lowest earlier minimum on the surface to the saddle, in eV"}, {"quantity": "the largest rise on the whole way from the reactants to the products, any desorption included, in eV"}, {"quantity": "the saddle's energy from the gas, in eV"}, {"quantity": "the adsorption energy, in eV", "methods_and_checks": [{"for": ["0, (*O)₃SiF, bond to *O (a back bond)"], "about": "Plane-wave PAW DFT on slabs in VASP 6.6.1, with no zero-point terms. A learned potential proposed the structures, r²SCAN+rVV10 converged them, and any other method is a single point on those. Where 17 saddles from the same search were set against experiments, mostly for small molecules on silicon and metals, r²SCAN+rVV10's energy from the gas was off by 0.38 eV on average (70% of their mean size), and too low in 16. Against seven measured activation energies of eliminations from silanes, halodisilanes and germanes in the gas, r²SCAN+rVV10 with zero-point terms was off by 0.18 eV on average (8%), and missed our mark on the changes between like reactions (0.28 eV off, or about 100% of their mean size). On those molecules ωB97M-V (7%) and CCSD(T) (5%) met our marks. The highest step of one atom's removal didn't predict the measured activation energies of eight whole etches of Si and SiO₂, and missed our mark. Three of those, all by halogens or their atoms, had a stage for which no path to a stable product was found, and the other five were off by 0.8 eV on average (about 80%). These checks, and any counts of repeated searches, are from calculations in our DFT code, another code. The quickest 26 of 28 steps that were searched afresh in both codes had the same sort of outcome, though in one a search found only a part of the path. Their r²SCAN+rVV10 barriers and other energies differed by a mean 0.018 eV (under 2%), and by at most 0.05 eV but for two reaction energies (0.13 and 0.28 eV), whose searches probably found different products. The other 2 weren't compared. RPBE has no dispersion term, so can put a state that dispersion binds, as it does a large adsorbed molecule, far too high. The methods' agreement is therefore also counted without it."}, {"for": ["1, (*O)₂SiF₂, bond to *O (a back bond)", "2, (*O)SiF₃, bond to *O (a back bond)"], "about": "Plane-wave PAW DFT on slabs in VASP 6.6.1, with no zero-point terms. A learned potential proposed the structures, r²SCAN+rVV10 converged them, and any other method is a single point on those. Where 17 saddles from the same search were set against experiments, mostly for small molecules on silicon and metals, r²SCAN+rVV10's energy from the gas was off by 0.38 eV on average (70% of their mean size), and too low in 16. Against seven measured activation energies of eliminations from silanes, halodisilanes and germanes in the gas, r²SCAN+rVV10 with zero-point terms was off by 0.18 eV on average (8%), and missed our mark on the changes between like reactions (0.28 eV off, or about 100% of their mean size). On those molecules ωB97M-V (7%) and CCSD(T) (5%) met our marks. The highest step of one atom's removal didn't predict the measured activation energies of eight whole etches of Si and SiO₂, and missed our mark. Three of those, all by halogens or their atoms, had a stage for which no path to a stable product was found, and the other five were off by 0.8 eV on average (about 80%). These checks, and any counts of repeated searches, are from calculations in our DFT code, another code. The quickest 26 of 28 steps that were searched afresh in both codes had the same sort of outcome, though in one a search found only a part of the path. Their r²SCAN+rVV10 barriers and other energies differed by a mean 0.018 eV (under 2%), and by at most 0.05 eV but for two reaction energies (0.13 and 0.28 eV), whose searches probably found different products. The other 2 weren't compared. RPBE has no dispersion term, so can put a state that dispersion binds, as it does a large adsorbed molecule, far too high. The methods' agreement is therefore also counted without it. A value “on a cluster” is a hybrid's on the slab, corrected to the named method on a cluster that is cut from it, and so isn't independent of that hybrid's."}], "agreement": {"margin": 0.03, "all methods but RPBE and CCSD(T) on a cluster and ωB97M-V on a cluster": {"on_each_pair's_order": {"agree": 0, "disagree": 0, "too_close_to_tell": 3}}, "all methods": {"on_each_pair's_order": {"agree": 0, "disagree": 0, "too_close_to_tell": 3}}, "HSE06-D3(BJ) against r²SCAN+rVV10": {"on_each_pair's_order": {"agree": 0, "disagree": 0, "too_close_to_tell": 3}, "mean_difference": 0.117, "mean_absolute_difference_as_percent_of_the_mean_size": 8.8}, "rev-vdW-DF2 against r²SCAN+rVV10": {"on_each_pair's_order": {"agree": 0, "disagree": 0, "too_close_to_tell": 3}, "mean_difference": 0.09, "mean_absolute_difference_as_percent_of_the_mean_size": 6.8}, "RPBE against r²SCAN+rVV10": {"on_each_pair's_order": {"agree": 0, "disagree": 0, "too_close_to_tell": 3}, "mean_difference": 0.66, "mean_absolute_difference_as_percent_of_the_mean_size": 49.6}, "CCSD(T) on a cluster against r²SCAN+rVV10": {"on_each_pair's_order": {"agree": 0, "disagree": 0, "too_close_to_tell": 1}, "mean_difference": 0.24, "mean_absolute_difference_as_percent_of_the_mean_size": 17.9}, "ωB97M-V on a cluster against r²SCAN+rVV10": {"on_each_pair's_order": {"agree": 0, "disagree": 0, "too_close_to_tell": 1}, "mean_difference": 0.18, "mean_absolute_difference_as_percent_of_the_mean_size": 13.4}}}, {"quantity": "the reaction energy, in eV", "methods_and_checks": [{"for": ["0, (*O)₃SiF, bond to *O (a back bond)"], "about": "Plane-wave PAW DFT on slabs in VASP 6.6.1, with no zero-point terms. A learned potential proposed the structures, r²SCAN+rVV10 converged them, and any other method is a single point on those. Where 17 saddles from the same search were set against experiments, mostly for small molecules on silicon and metals, r²SCAN+rVV10's energy from the gas was off by 0.38 eV on average (70% of their mean size), and too low in 16. Against seven measured activation energies of eliminations from silanes, halodisilanes and germanes in the gas, r²SCAN+rVV10 with zero-point terms was off by 0.18 eV on average (8%), and missed our mark on the changes between like reactions (0.28 eV off, or about 100% of their mean size). On those molecules ωB97M-V (7%) and CCSD(T) (5%) met our marks. The highest step of one atom's removal didn't predict the measured activation energies of eight whole etches of Si and SiO₂, and missed our mark. Three of those, all by halogens or their atoms, had a stage for which no path to a stable product was found, and the other five were off by 0.8 eV on average (about 80%). These checks, and any counts of repeated searches, are from calculations in our DFT code, another code. The quickest 26 of 28 steps that were searched afresh in both codes had the same sort of outcome, though in one a search found only a part of the path. Their r²SCAN+rVV10 barriers and other energies differed by a mean 0.018 eV (under 2%), and by at most 0.05 eV but for two reaction energies (0.13 and 0.28 eV), whose searches probably found different products. The other 2 weren't compared. RPBE has no dispersion term, so can put a state that dispersion binds, as it does a large adsorbed molecule, far too high. The methods' agreement is therefore also counted without it."}, {"for": ["1, (*O)₂SiF₂, bond to *O (a back bond)", "2, (*O)SiF₃, bond to *O (a back bond)"], "about": "Plane-wave PAW DFT on slabs in VASP 6.6.1, with no zero-point terms. A learned potential proposed the structures, r²SCAN+rVV10 converged them, and any other method is a single point on those. Where 17 saddles from the same search were set against experiments, mostly for small molecules on silicon and metals, r²SCAN+rVV10's energy from the gas was off by 0.38 eV on average (70% of their mean size), and too low in 16. Against seven measured activation energies of eliminations from silanes, halodisilanes and germanes in the gas, r²SCAN+rVV10 with zero-point terms was off by 0.18 eV on average (8%), and missed our mark on the changes between like reactions (0.28 eV off, or about 100% of their mean size). On those molecules ωB97M-V (7%) and CCSD(T) (5%) met our marks. The highest step of one atom's removal didn't predict the measured activation energies of eight whole etches of Si and SiO₂, and missed our mark. Three of those, all by halogens or their atoms, had a stage for which no path to a stable product was found, and the other five were off by 0.8 eV on average (about 80%). These checks, and any counts of repeated searches, are from calculations in our DFT code, another code. The quickest 26 of 28 steps that were searched afresh in both codes had the same sort of outcome, though in one a search found only a part of the path. Their r²SCAN+rVV10 barriers and other energies differed by a mean 0.018 eV (under 2%), and by at most 0.05 eV but for two reaction energies (0.13 and 0.28 eV), whose searches probably found different products. The other 2 weren't compared. RPBE has no dispersion term, so can put a state that dispersion binds, as it does a large adsorbed molecule, far too high. The methods' agreement is therefore also counted without it. A value “on a cluster” is a hybrid's on the slab, corrected to the named method on a cluster that is cut from it, and so isn't independent of that hybrid's."}], "agreement": {"margin": 0.03, "all methods but RPBE": {"on_each_pair's_order": {"agree": 2, "disagree": 0, "too_close_to_tell": 1}}, "all methods": {"on_each_pair's_order": {"agree": 0, "disagree": 2, "too_close_to_tell": 1}}, "HSE06-D3(BJ) against r²SCAN+rVV10": {"on_each_pair's_order": {"agree": 2, "disagree": 0, "too_close_to_tell": 1}, "mean_difference": 0.107, "mean_absolute_difference_as_percent_of_the_mean_size": 29.9}, "rev-vdW-DF2 against r²SCAN+rVV10": {"on_each_pair's_order": {"agree": 2, "disagree": 0, "too_close_to_tell": 1}, "mean_difference": 0.0433, "mean_absolute_difference_as_percent_of_the_mean_size": 15.9}, "RPBE against r²SCAN+rVV10": {"on_each_pair's_order": {"agree": 0, "disagree": 2, "too_close_to_tell": 1}, "mean_difference": 0.08, "mean_absolute_difference_as_percent_of_the_mean_size": 95.3}}}]}